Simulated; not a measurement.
{"formula": "Na3La2PuTe6", "space_group": "C2/m", "property": "effective masses", "method": {"name": "r²SCAN+rVV10 without spin–orbit coupling or phonons, as the bare bands' conductivity masses, averaged over each edge's carriers at 300 K", "program": "The DFT code and BoltzTraP2 26.3.1"}, "notes": ["A carrier's mass is the harmonic mean over directions.", "The distance to the next band is the least at one k-point, among the states within 0.1 eV of the edge.", "The moments are held in their order, which a real crystal may have lost at 300 K. Another order, even of nearly the same energy, can halve or double a heavy mass.", "Values are capped at 50 mₑ. A heavier mass is only rough, and the interpolation's noise can make it far too light.", "In reality an actinide's 5f bands are much changed by spin–orbit coupling and by correlation, which are left out, so the figures for any edge that is made of them are only a rough guide.", "The remaining notes are on the crystal's structure and ground state.", "A partly filled 5f shell has several states in r²SCAN, and a calculation can end in one that is up to 0.1 eV per atom above the lowest, with another gap and another ranking of the magnetic orders.", "With moments on an open 5f shell, the gap in r²SCAN+rVV10 was typically one to two thirds of HSE06's in our tests, both without spin–orbit coupling, which may narrow them.", "With spin–orbit coupling a gap in r²SCAN+rVV10 is usually too narrow, so it needn't be nearer the real one than the gap without.", "r²SCAN+rVV10 can choose the wrong magnetic order, or give one to a crystal that really has none."], "caution": "Some of these results are doubtful; see the notes after them.", "structure": {"cell": {"a": 7.954, "b": 13.732, "c": 7.835, "beta": 109.69}, "sites": [["Na", "2a", 0, 0, 0], ["Na", "4g", 0, 0.332, 0], ["La", "4h", 0, 0.1665, 0.5], ["Pu", "2d", 0, 0.5, 0.5], ["Te", "4i", 0.2535, 0, 0.7435], ["Te", "8j", 0.2448, 0.3364, 0.7439]], "relaxed_in": "r²SCAN+rVV10", "starting_structure": "a calculated one from the Alexandria database"}, "values": {"electron_mass_mₑ": 22, "electron_masses_by_direction_mₑ": {"along b": 8.7, "at 6° from the normal to the bc plane": "over 50", "at 6° from c": "over 50"}, "electron_density_of_states_mass_mₑ": 15, "effective_density_of_conduction_states_at_300_K_per_cm3": 1.5e+21, "distance_to_the_next_conduction_band_of_its_spin_eV": 0.0, "hole_mass_mₑ": 49, "hole_masses_by_direction_mₑ": {"along a": 21, "along b": "over 50", "normal to the ab plane": "over 50"}, "hole_density_of_states_mass_mₑ": 12, "effective_density_of_valence_states_at_300_K_per_cm3": 1e+21, "distance_to_the_next_valence_band_of_its_spin_eV": 0.03}, "ground_state": {"method": "r²SCAN+rVV10", "program": "dft", "energy_above_hull_meV_per_atom": 0, "magnetic_order": "antiferromagnetic", "kind_of_order_is_decided_in_this_method": false}, "notes_on_the_results": {"notes": ["Electrons: 8.69 mₑ along b, 84 at 6° from the normal to the bc plane and 98 at 6° from c, with a harmonic mean of 21.9. Their density-of-states mass, with all bands and valleys, is 15.1 mₑ. At the edge's own wavevector, the next band of its spin lies 0.07 eV higher. Among the states within 0.1 eV of the edge, that vertical distance falls to zero.", "Holes: 21.1 mₑ along a, 120 along b and 210 normal to the ab plane, with a harmonic mean of 49.4. Their density-of-states mass, with all bands and valleys, is 11.7 mₑ. At the edge's own wavevector, the next band of its spin lies 0.04 eV lower. Among the states within 0.1 eV of the edge, that vertical distance falls to about 0.03 eV.", "The gap of these bands, 0.96 eV, is well under HSE06's, 1.95, so their edges may be other states than the real ones, or have other shapes.", "The magnetic cell is twice as large as the crystal's primitive cell. That folds the bands, so the next band can be the same one, brought from another wavevector.", "The remaining notes are on the crystal's structure and ground state.", "The ground state's moments on plutonium are the spins alone, without the orbital moments that spin–orbit coupling brings. The real moments on plutonium, and their order, may be quite different, or they may vanish.", "The magnetic order is undecided, since the lowest states are too close to rank with confidence.", "The gap depends on the order: in r²SCAN+rVV10 and on the same k-points, another state, with a net moment of 5.0 μB per formula unit, has a gap that is 0.13 eV narrower.", "The ground state's band edges weren't searched for again with spin–orbit coupling, so its gap with that may be too wide."], "on_the_method": {"known_error": "We have no test on magnets or on bands as narrow as its electrons' and holes', whose masses depend strongly on the functional, and whose real carriers often hop as small polarons."}}, "run_times": {"this_property": ["r²SCAN+rVV10 single point with band energies, 6 runs (24 atoms, 48 k-points, spin-polarised): from 4.2 min (bands at 1 k-point) to 15 min (bands at 320 k-points) on 16 vCPUs (Intel Xeon), summing to 47 min.", "BoltzTraP2, band interpolation and Boltzmann transport (24 atoms, 16 bands, 246 irreducible k-points): 4 s on 4 vCPUs (Intel Xeon).", "Together these used 13 vCPU-hours."]}}